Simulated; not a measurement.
{"formula": "CsBeAsO4", "space_group": "Pna2_1", "property": "piezoelectric response", "method": {"name": "r²SCAN, from the Berry phases and stresses of strained cells, the Born charges and the vibrations at Γ, at 0 K", "program": "dft", "known_error": "In our tests of r²SCAN on three crystals like wurtzite, d₃₃ was 2 to 20% from the measured one, and a soft crystal's coefficients, or those whose electrons' and atoms' parts largely cancel, can be much further off."}, "notes": ["The coefficients are the independent ones of one domain, in Voigt's notation, with x along a and y in the plane of a and b. e is for a held strain, and d for a free crystal. Both change sign in the inverted crystal.", "The remaining notes are on the crystal's structure and ground state.", "The gap in r²SCAN is typically 20 to 30% too narrow, by our tests."], "caution": "Some of these results are doubtful; see the notes after them.", "structure": {"cell": {"a": 9.412, "b": 8.846, "c": 5.167}, "sites": [["Cs", "4a", 0.0061, 0.1826, 0], ["Be", "4a", 0.1706, 0.405, 0.4993], ["As", "4a", 0.1742, 0.5858, 0.9977], ["O", "4a", -0.0001, 0.6225, 0.9823], ["O", "4a", 0.2228, 0.4464, 0.7921], ["O", "4a", 0.2239, 0.538, 0.3003], ["O", "4a", 0.2416, 0.2445, 0.4081]], "relaxed_in": "r²SCAN", "starting_structure": "a measured one from the Crystallography Open Database"}, "values": {"largest_longitudinal_e_C_per_m2": 0.23, "largest_longitudinal_d_pC_per_N": 4.3, "largest_shear_d_pC_per_N": 8.4, "size_of_hydrostatic_d_pC_per_N": 1.0, "largest_longitudinal_g_mV_m_per_N": 67.3, "largest_thickness_coupling_k2_percent": 0.9, "largest_shear_thickness_coupling_k2_percent": 3.2, "largest_clamped_film_e31f_C_per_m2": 0.36, "largest_harvesting_figure_GPa": 2.3, "e_C_per_m2": {"e15": -0.2, "e24": -0.17, "e31": -0.28, "e32": -0.2, "e33": 0.19}, "d_pC_per_N": {"d15": -8.2, "d24": -3.7, "d31": -4.5, "d32": -0.4, "d33": 3.9}, "elastic_constants_GPa": {"C11": 95.7, "C12": 53.1, "C13": 43.9, "C22": 85.3, "C23": 19.0, "C33": 100, "C44": 46.5, "C55": 24.6, "C66": 42.4}}, "ground_state": {"method": "r²SCAN", "program": "dft", "energy_above_hull_meV_per_atom": 0, "magnetic_order": "none"}, "notes_on_the_results": {"notes": ["The longitudinal e is largest in size along (x, y, z) = (0.86, 0.00, 0.51), at −0.23 C/m². Of that, +0.01 comes from the electrons with the atoms held, and −0.24 from the atoms' shifts, to which the vibration at 86 cm⁻¹ (44% Cs, 31% O and 22% As, by kinetic energy) gives −0.18.", "A plate's most nearly longitudinal thickness vibration has a coupling k² of up to 0.9%, with the plate's normal along (x, y, z) = (0.86, 0.00, 0.52). Along it, the static permittivity with the cell held is 6.9, and the stiffness against stretching is 95 GPa. A shear thickness vibration's k² is up to 3.2%, with the normal along (x, y, z) = (0.50, 0.00, 0.87). Its motion is along (x, y, z) = (0.88, 0.00, −0.48), with an e of 0.23 C/m² in size and a stiffness at zero field of 26.3 GPa. The static permittivity along that normal is 6.6.", "In a film that its substrate holds in the plane, the transverse coefficient e₃₁,f, which is the charge on its faces for a stretch in the plane, is up to 0.36 C/m² in size, with the film's normal along c. With that normal, e₃₁,f is −0.36 C/m² for a stretch along (x, y, z) = (1.00, 0.00, 0.00), against −0.24 for one across that. Of the −0.36, +0.12 comes from the electrons with the atoms held, and −0.48 from the atoms' shifts, which follow the vibration at 90 cm⁻¹ (48% Cs, 25% As and 25% O, by kinetic energy). The harvesting figure e₃₁,f²/ε is up to 2.3 GPa, with the normal along c, where the film's relative permittivity is 6.5.", "In size, the largest longitudinal d is 4.3 pC/N, along (x, y, z) = (0.86, 0.00, 0.50). The largest voltage coefficient g of a plate with electrodes on its faces, which is d over the free crystal's permittivity, both along its normal, is 67.3 mV m/N, along (x, y, z) = (0.86, 0.00, 0.51). The largest shear coefficient of any cut is 8.4 pC/N in size, with the field along (x, y, z) = (0.50, 0.00, 0.87), and the shear in a plane that contains the field. The hydrostatic coefficient, which is the polarisation that an equal pressure on all sides gives, is 1.0 pC/N in size. For a field along the polar axis, in whichever sense gives the larger result, the least of the three principal strain coefficients is −3.9 pC/N.", "The lowest vibration at Γ, at 17 cm⁻¹, is too near zero to tell whether the crystal would distort."]}, "run_times": {"this_property": ["r²SCAN DFPT Γ-point phonons, permittivity and Born charges with their ground state (28 atoms, 24 k-points, further k-points of its own for the field's response): 2.2 min on 16 vCPUs (Intel Xeon).", "r²SCAN single point with Berry-phase polarisation (28 atoms, 45 k-points): 32 s on 4 vCPUs (Intel Xeon).", "r²SCAN single point with Berry-phase polarisation, 6 runs (28 atoms, 45 k-points): 11 to 22 s each on 16 vCPUs, summing to 99 s.", "Together these used 63 vCPU-minutes."]}}